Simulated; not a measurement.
{"formula": "Cs2PtC2", "space_group": "P-3m1", "property": "point defect", "of": {"defect": "Al on C's site"}, "method": {"name": "r²SCAN supercell at one k-point, searched from several starting structures in PBEsol, corrected for its size, and set against HSE06's band edges", "program": "VASP 6.6.1, with our DFT code for the band edges and the permittivity, our DFT code for the search for higher spins, and pydefect 0.10.1 for the correction", "known_error": "Twenty-four acceptors' levels were 0.26 eV from measured ones on average, and mostly too deep; formation energies were 0.5 eV off for Schottky and Frenkel pairs, nearly all in halides, and a like calculation of neutral oxygen vacancies was 0.8 eV off."}, "notes": ["Charges from +1 to −1 were calculated, in a supercell of 50 atoms whose images lie 11.4 Å apart. There, at one mean-value k-point, away from Γ, VASP relaxed seven defect structures with PBEsol, and then, with r²SCAN, the best at each charge that the defect held. A relaxation stops, often at its first step in the second functional, once it is predicted to gain under 4 meV more in the first or 8 meV in the second, and that gain is counted. One that runs out of steps may have up to 50 meV left. The size correction (after Kumagai and Oba) uses a static permittivity of 7 to 27 by axis.", "This method has missed carriers that trap themselves on low-spin Co in its oxides, so it may miss one on Pt here, and a level near a band edge may in truth be deeper.", "The remaining notes are on the crystal's structure and ground state.", "In an intermetallic compound, boride, carbide or silicide of a transition metal, the gap in r²SCAN can be too wide as well as too narrow.", "With spin–orbit coupling a gap in r²SCAN is usually too narrow, so it needn't be nearer the real one than the gap without."], "caution": "Some of these results are doubtful; see the notes after them.", "values": {"host_band_gap_eV": 1.93, "stable_charges": null, "transition_levels": [{"charges": "+1/0", "above_valence_band_eV": null, "below_conduction_band_eV": null}, {"charges": "0/-1", "above_valence_band_eV": 1.33, "below_conduction_band_eV": 0.6}], "formation_energy_with_fermi_level_at_valence_band_top_eV": {"+1": null, "0": 4.53, "-1": 5.86}, "formation_energy_with_fermi_level_in_mid_gap_eV": 4.53, "growth_for_these_energies": {"favours_the_defect": "most", "chemical_potentials_from_elements_at_0_K_eV": {"Al": -1.51, "C": -0.09}, "in_equilibrium_with": ["elemental Cs", "solid CsC₈ (structure by analogy)", "solid PtAl from the Materials Project"]}, "unpaired_electrons": {"+1": 2, "0": 1, "-1": 0}, "capture_of_a_carrier": {"charge_before": -1, "captures": "hole", "zero_phonon_line_eV": 1.33, "relaxation_energy_eV": 0.35, "mean_phonon_energy_meV": 22, "huang_rhys_factor": null, "classical_barrier_to_nonradiative_capture_eV": null, "emission_peak_if_radiative_eV": 0.98, "emission_width_at_300_K_eV": 0.32}}, "structure": {"cell": {"a": 5.69, "c": 5.216}, "sites": [["Cs", "2d", "1/3", "2/3", 0.2757], ["Pt", "1a", 0, 0, 0], ["C", "2c", 0, 0, 0.3786]], "relaxed_in": "r²SCAN", "starting_structure": "a measured one from the Crystallography Open Database"}, "ground_state": {"method": "r²SCAN", "program": "our DFT code", "energy_above_hull_meV_per_atom": 0, "magnetic_order": "none"}, "notes_on_the_results": {"notes": ["Aligned by the mean electrostatic potential, HSE06's valence-band top lies 0.42 eV below r²SCAN's, and its conduction-band bottom 0.17 eV above r²SCAN's, whose gap is 1.34 eV with the supercell's settings. These values leave out spin–orbit coupling, which narrows the ground state's gap by 0.41 eV. Unless it is said below, a deep level stays put while those edges move, so its depth changes by that edge's shift.", "It isn't clear whether one of its orbitals shifts with a band edge from r²SCAN to HSE06, which leaves its donor level (between 1.34 and 1.76 eV below the conduction-band bottom) unsettled.", "At a charge of −1, it has 1 C at 1.87 Å, where C had 1 C at 1.27 Å, and lies 0.4 Å off the site, and one C atom has moved 1.5 Å away from the defect's site. At a charge of 0, with one unpaired electron and 74% of the atoms' spin on one Pt and one C, it has 1 C at 1.86 Å, where C had 1 C at 1.27 Å, and lies 0.4 Å off the site, and one C atom has moved 1.4 Å away from the defect's site. At a charge of +1, with two unpaired electrons and 62% of the atoms' spin on one Pt and one C, it has 1 C at 1.89 Å, where C had 1 C at 1.27 Å, and lies 0.5 Å off the site, and one C atom has moved 1.5 Å away from the defect's site.", "Where a closed shell's last filled and first empty orbitals lay close in energy and were at least partly localised, our DFT code relaxed it in r²SCAN both without spin and as a triplet. For the charge of +1, where they lay 0.10 eV apart, the triplet was then relaxed in VASP too, and there it lies 0.31 eV lower than the closed shell, and so takes its place. No state with opposed spins and no net moment was sought.", "At a charge of −1 the defect can capture a hole from the valence-band top, which frees 1.33 eV. The atoms then move, by 3.4 amu^½ Å in mass-weighted distance, and give 0.35 eV to phonons, so the emission peaks at 0.98 eV. Of that relaxation, 0.14 eV is the correction for the cell's size, mostly for the ions' polarisation beyond it. The motion and its forces are only those within the cell. By the forces that set off that motion, the phonons' mean energy is 22 meV. That makes the band 0.20 eV wide at half its height in the cold, and 0.32 eV at 300 K. The classical barrier to capture and the Huang–Rhys factor are too sensitive to the small forces that were left on the initial structure to be given. Any error in HSE06's gap passes into these energies. Stiff modes rule the phonons' mean energy, so a Huang–Rhys factor made from it would be a lower bound. In our tests in GaN, this method's emission peaks were 0.15 to 0.9 eV too low.", "This method gives each carrier all of its band edge's move from r²SCAN to HSE06, or none of it, though a carrier may really take a part. Carriers that several atoms near the defect share are given none, which may leave the calculated state too low at a charge of +1 and 0. So the energy at a charge of +1 turns on that, and isn't settled. That leaves the list of stable charges and the level (+1/0) unsettled.", "These numbers aren't settled, and are only for information. The charges that came out stable are +1, 0 and −1. With the Fermi level at the valence-band top, the formation energy came out at 3.94 eV at a charge of +1. Counted from the valence-band top, the runs put the level (+1/0) at 0.59 eV.", "The supercell's shape and volume were held, and the strain around this Al reaches its images, so the formation energies may be too high or too low.", "Each charge's spin was chosen at a k-point that splits degenerate levels, and in PBEsol unless another came close there or a triplet was run as above, so a higher one may be the true one. Only the nearest neighbours are listed, so longer bonds may be left out."]}, "run_times": {"this_property": ["Our DFT code, r²SCAN single point, 2 runs (5 atoms): 7 s (80 k-points) and 7 s (336 k-points) on 4 vCPUs (AMD EPYC).", "Our DFT code, HSE06 single point with band energies (5 atoms, 5×5×5 k-mesh, bands at 8 k-points): 74 s on 16 vCPUs (Intel Xeon).", "Our DFT code, r²SCAN single point with band energies (5 atoms, 150 k-points, bands at 4 k-points): 7 s on 4 vCPUs (Intel Xeon).", "Our DFT code, r²SCAN DFPT Γ-point phonons, permittivity and Born charges with their ground state (5 atoms, 180 k-points, 9×9×9 k-mesh for the density and further k-points of its own for the field's response): 30 s on 16 vCPUs (AMD EPYC).", "Our DFT code, r²SCAN DFPT Γ-point phonons with their ground state (5 atoms, 750 k-points): 24 s on 16 vCPUs (AMD EPYC).", "pydefect, finite-size charge corrections, 10 runs: 2 to 4 s each on 4 vCPUs, summing to 28 s.", "Our DFT code, r²SCAN relaxation of a supercell's atoms, to compare its spins, 2 runs (50 atoms, 1 k-point, 5 steps): 3.0 min (spin-polarised) and 3.0 min on 4 vCPUs.", "Its runs, timed or not, include those on the perfect crystal, and any on an element, but not those behind its hull of competing phases."]}}